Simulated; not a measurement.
{"material": "amorphous Sr₀.₈In₀.₂O₀.₆₇N₀.₂₉ on 4H-SiC", "family": "amorphous insulators on GaN and silicon carbide", "design": {"channel": "4H-SiC", "host": "Sr", "guest": "In", "share": 0.2, "nitrogen": 0.3}, "what": "one periodic stack of amorphous Sr₀.₈In₀.₂O₀.₆₇N₀.₂₉ and 4H-SiC(0001), with two interfaces", "formula": "In10Sr41C120H24N18O41Si120", "method": "Quenched from the melt with the learned potential PET-MAD, and partly relaxed in r²SCAN with the channel's inner planes held. The barriers use this stack's line-up, HSE06 edges for the channel, and dielectric-dependent PBE0 edges for the vibrating glass. The channel is two mirrored halves, whose backs are capped with hydrogen and face each other across a gap.", "check_against_measurements": {"summary": "Barriers for holes were compared with 18 photoemission values from three groups, mostly of simple oxides on GaN. A change of insulator within one group's values was 0.63 eV off, against 1.03 eV for predicting no change, but among the metal oxides alone it was hardly better than predicting no change. Barriers for electrons failed the same check (1.6 eV off, no better than no change), and oxynitrides, the interface's own dipole and the other properties are unchecked.", "properties": {"barrier for holes": {"bar": "missed, with an error in a change of 0.63 eV, where 0.5 was allowed and predicting no change gives 1.03", "least_change_taken_as_resolved": "0.65 eV"}}, "failed": {"barrier for electrons": "an error in a change of 1.63 eV, against a bar of 0.50 and 1.60 for predicting no change"}}, "known_limit": "Against 12 measured cases on GaN and SiC, ten of this method's conduction edges were within about 0.8 eV, as often high as low. MgO's was about 3 eV too low, and that of an oxide of Al and Ti 1.5 eV too high. So a change in the barrier for electrons between insulators was no better than predicting none.", "caveats": ["By our own rule, a cell is partly crystallised if its cations' strongest Bragg peak is over half a perfect crystal's. Glassy ones have 0.15 to 0.4 of it, and some lie between.", "The hybrid's gaps of these glasses can miss those of real films by about 2 eV either way. Silica's is 9.9 eV against a measured 8.9 (Afanas'ev and Stesmans, 2000), and MgO's barriers on GaN are 2.3 eV for holes and 0.1 for electrons, against a measured 1.2 and 2.8 (Supardan and colleagues, 2019)."], "quench_ps": 13.8, "partly_crystallised": false, "strongest_bragg_peak_of_the_cations": 0.192, "barriers_ev": {"electrons": null, "holes": null}, "r2scan_gap_at_one_k_point_ev": 0.03, "largest_force_left_ev_angstrom": 0.293, "structure_from_learned_potential": {"lattice_angstrom": [[9.228, 5.328, 0.0], [-9.228, 5.328, 0.0], [0.0, 0.0, 52.796]], "sites_fractional": [["Si", 0.0282, 0.514, 0.519], ["Si", 0.1661, 0.8355, 0.51], ["Si", 0.9994, 0.0012, 0.5205], ["Si", 0.1683, 0.3292, 0.5196], ["Si", 0.3038, 0.6539, 0.5193], ["Si", 0.3332, 0.1698, 0.5196], ["Si", 0.5004, 0.5042, 0.5206], ["Si", 0.6628, 0.8307, 0.521], ["Si", 0.4939, 0.9957, 0.5207], ["Si", 0.6694, 0.334, 0.5203], ["Si", 0.8398, 0.6623, 0.5213], ["Si", 0.8347, 0.1696, 0.5219], ["C", 0.1663, 0.6743, 0.5018], ["C", 0.3345, 0.003, 0.5069], ["C", 0.1653, 0.1635, 0.5069], ["C", 0.3308, 0.4999, 0.5077], ["C", 0.4905, 0.8259, 0.5093], ["C", 0.5015, 0.3361, 0.5078], ["C", 0.6716, 0.6678, 0.5087], ["C", 0.8312, 0.9998, 0.5085], ["C", 0.6642, 0.1631, 0.5086], ["C", 0.843, 0.4998, 0.5086], ["C", 0.9979, 0.8343, 0.5074], ["C", 0.0028, 0.3335, 0.5081], ["Si", 0.1666, 0.6667, 0.4682], ["Si", 0.3352, 0.0017, 0.4706], ["Si", 0.1662, 0.1667, 0.4716], ["Si", 0.3333, 0.5002, 0.4719], ["Si", 0.4983, 0.8314, 0.4725], ["Si", 0.5002, 0.3344, 0.472], ["Si", 0.6675, 0.6666, 0.4724], ["Si", 0.8329, 0.0006, 0.4724], ["Si", 0.6668, 0.1658, 0.4724], ["Si", 0.835, 0.4995, 0.4723], ["Si", 0.9978, 0.8331, 0.4708], ["Si", 0.9996, 0.3327, 0.4721], ["C", 0.1667, 0.5, 0.4595], ["C", 0.3333, 0.8333, 0.4595], ["C", 0.1667, 1.0, 0.4595], ["C", 0.3333, 0.3333, 0.4595], ["C", 0.5, 0.6667, 0.4595], ["C", 0.5, 0.1667, 0.4595], ["C", 0.6667, 0.5, 0.4595], ["C", 0.8333, 0.8333, 0.4595], ["C", 0.6667, 1.0, 0.4595], ["C", 0.8333, 0.3333, 0.4595], ["C", 0.0, 0.6667, 0.4595], ["C", 0.0, 0.1667, 0.4595], ["Si", 0.1667, 0.5, 0.4237], ["Si", 0.3333, 0.8333, 0.4237], ["Si", 0.1667, 1.0, 0.4237], ["Si", 0.3333, 0.3333, 0.4237], ["Si", 0.5, 0.6667, 0.4237], ["Si", 0.5, 0.1667, 0.4237], ["Si", 0.6667, 0.5, 0.4237], ["Si", 0.8333, 0.8333, 0.4237], ["Si", 0.6667, 1.0, 0.4237], ["Si", 0.8333, 0.3333, 0.4237], ["Si", 0.0, 0.6667, 0.4237], ["Si", 0.0, 0.1667, 0.4237], ["C", 0.1667, 0.6667, 0.4117], ["C", 0.3333, 0.0, 0.4117], ["C", 0.1667, 0.1667, 0.4117], ["C", 0.3333, 0.5, 0.4117], ["C", 0.5, 0.8333, 0.4117], ["C", 0.5, 0.3333, 0.4117], ["C", 0.6667, 0.6667, 0.4117], ["C", 0.8333, 0.0, 0.4117], ["C", 0.6667, 0.1667, 0.4117], ["C", 0.8333, 0.5, 0.4117], ["C", 0.0, 0.8333, 0.4117], ["C", 0.0, 0.3333, 0.4117], ["Si", 0.1667, 0.6667, 0.376], ["Si", 0.3333, 0.0, 0.376], ["Si", 0.1667, 0.1667, 0.376], ["Si", 0.3333, 0.5, 0.376], ["Si", 0.5, 0.8333, 0.376], ["Si", 0.5, 0.3333, 0.376], ["Si", 0.6667, 0.6667, 0.376], ["Si", 0.8333, 0.0, 0.376], ["Si", 0.6667, 0.1667, 0.376], ["Si", 0.8333, 0.5, 0.376], ["Si", 0.0, 0.8333, 0.376], ["Si", 0.0, 0.3333, 0.376], ["C", 1.0, 0.5, 0.3642], ["C", 0.1667, 0.8333, 0.3642], ["C", 0.0, 0.0, 0.3642], ["C", 0.1667, 0.3333, 0.3642], ["C", 0.3333, 0.6667, 0.3642], ["C", 0.3333, 0.1667, 0.3642], ["C", 0.5, 0.5, 0.3642], ["C", 0.6667, 0.8333, 0.3642], ["C", 0.5, 1.0, 0.3642], ["C", 0.6667, 0.3333, 0.3642], ["C", 0.8333, 0.6667, 0.3642], ["C", 0.8333, 0.1667, 0.3642], ["Si", 1.0, 0.5, 0.3283], ["Si", 0.1667, 0.8333, 0.3283], ["Si", 0.0, 0.0, 0.3283], ["Si", 0.1667, 0.3333, 0.3283], ["Si", 0.3333, 0.6667, 0.3283], ["Si", 0.3333, 0.1667, 0.3283], ["Si", 0.5, 0.5, 0.3283], ["Si", 0.6667, 0.8333, 0.3283], ["Si", 0.5, 1.0, 0.3283], ["Si", 0.6667, 0.3333, 0.3283], ["Si", 0.8333, 0.6667, 0.3283], ["Si", 0.8333, 0.1667, 0.3283], ["C", 0.1667, 0.6667, 0.3164], ["C", 0.3333, 0.0, 0.3164], ["C", 0.1667, 0.1667, 0.3164], ["C", 0.3333, 0.5, 0.3164], ["C", 0.5, 0.8333, 0.3164], ["C", 0.5, 0.3333, 0.3164], ["C", 0.6667, 0.6667, 0.3164], ["C", 0.8333, 0.0, 0.3164], ["C", 0.6667, 0.1667, 0.3164], ["C", 0.8333, 0.5, 0.3164], ["C", 0.0, 0.8333, 0.3164], ["C", 0.0, 0.3333, 0.3164], ["H", 0.1667, 0.6667, 0.2961], ["H", 0.3333, 0.0, 0.2961], ["H", 0.1667, 0.1667, 0.2961], ["H", 0.3333, 0.5, 0.2961], ["H", 0.5, 0.8333, 0.2961], ["H", 0.5, 0.3333, 0.2961], ["H", 0.6667, 0.6667, 0.2961], ["H", 0.8333, 0.0, 0.2961], ["H", 0.6667, 0.1667, 0.2961], ["H", 0.8333, 0.5, 0.2961], ["H", 0.0, 0.8333, 0.2961], ["H", 0.0, 0.3333, 0.2961], ["Si", 0.0283, 0.5016, 0.0029], ["Si", 0.1692, 0.8293, 0.9987], ["Si", 0.0044, 0.0124, 0.9951], ["Si", 0.1677, 0.3543, 0.003], ["Si", 0.3153, 0.6461, 0.0019], ["Si", 0.3382, 0.1657, 0.9983], ["Si", 0.493, 0.4933, 0.0004], ["Si", 0.6664, 0.8258, 0.9953], ["Si", 0.5009, 0.9995, 0.9972], ["Si", 0.6703, 0.3398, 0.9979], ["Si", 0.8391, 0.6706, 0.0058], ["Si", 0.8344, 0.1714, 0.9991], ["C", 0.1702, 0.673, 0.0149], ["C", 0.3335, 0.998, 0.0108], ["C", 0.1719, 0.1774, 0.0095], ["C", 0.3393, 0.5013, 0.0153], ["C", 0.4953, 0.8256, 0.0086], ["C", 0.5035, 0.333, 0.0116], ["C", 0.6664, 0.6617, 0.0112], ["C", 0.8311, 0.999, 0.0095], ["C", 0.6656, 0.1688, 0.0104], ["C", 0.8461, 0.5025, 0.0096], ["C", 0.0049, 0.8406, 0.0103], ["C", 0.9951, 0.3276, 0.015], ["Si", 0.1677, 0.6684, 0.0492], ["Si", 0.3339, 0.9997, 0.0469], ["Si", 0.1673, 0.1688, 0.0466], ["Si", 0.3346, 0.5001, 0.0495], ["Si", 0.4992, 0.8323, 0.0463], ["Si", 0.5001, 0.3323, 0.0473], ["Si", 0.6662, 0.6665, 0.0477], ["Si", 0.8328, 0.9998, 0.0461], ["Si", 0.6655, 0.1665, 0.0467], ["Si", 0.8354, 0.4996, 0.0478], ["Si", 0.0014, 0.8359, 0.0474], ["Si", 0.9987, 0.3315, 0.0494], ["C", 0.1667, 0.5, 0.0595], ["C", 0.3333, 0.8333, 0.0595], ["C", 0.1667, 1.0, 0.0595], ["C", 0.3333, 0.3333, 0.0595], ["C", 0.5, 0.6667, 0.0595], ["C", 0.5, 0.1667, 0.0595], ["C", 0.6667, 0.5, 0.0595], ["C", 0.8333, 0.8333, 0.0595], ["C", 0.6667, 1.0, 0.0595], ["C", 0.8333, 0.3333, 0.0595], ["C", 0.0, 0.6667, 0.0595], ["C", 0.0, 0.1667, 0.0595], ["Si", 0.1667, 0.5, 0.0954], ["Si", 0.3333, 0.8333, 0.0954], ["Si", 0.1667, 1.0, 0.0954], ["Si", 0.3333, 0.3333, 0.0954], ["Si", 0.5, 0.6667, 0.0954], ["Si", 0.5, 0.1667, 0.0954], ["Si", 0.6667, 0.5, 0.0954], ["Si", 0.8333, 0.8333, 0.0954], ["Si", 0.6667, 1.0, 0.0954], ["Si", 0.8333, 0.3333, 0.0954], ["Si", 0.0, 0.6667, 0.0954], ["Si", 0.0, 0.1667, 0.0954], ["C", 0.1667, 0.6667, 0.1073], ["C", 0.3333, 0.0, 0.1073], ["C", 0.1667, 0.1667, 0.1073], ["C", 0.3333, 0.5, 0.1073], ["C", 0.5, 0.8333, 0.1073], ["C", 0.5, 0.3333, 0.1073], ["C", 0.6667, 0.6667, 0.1073], ["C", 0.8333, 0.0, 0.1073], ["C", 0.6667, 0.1667, 0.1073], ["C", 0.8333, 0.5, 0.1073], ["C", 0.0, 0.8333, 0.1073], ["C", 0.0, 0.3333, 0.1073], ["Si", 0.1667, 0.6667, 0.1431], ["Si", 0.3333, 0.0, 0.1431], ["Si", 0.1667, 0.1667, 0.1431], ["Si", 0.3333, 0.5, 0.1431], ["Si", 0.5, 0.8333, 0.1431], ["Si", 0.5, 0.3333, 0.1431], ["Si", 0.6667, 0.6667, 0.1431], ["Si", 0.8333, 0.0, 0.1431], ["Si", 0.6667, 0.1667, 0.1431], ["Si", 0.8333, 0.5, 0.1431], ["Si", 0.0, 0.8333, 0.1431], ["Si", 0.0, 0.3333, 0.1431], ["C", 1.0, 0.5, 0.1549], ["C", 0.1667, 0.8333, 0.1549], ["C", 0.0, 0.0, 0.1549], ["C", 0.1667, 0.3333, 0.1549], ["C", 0.3333, 0.6667, 0.1549], ["C", 0.3333, 0.1667, 0.1549], ["C", 0.5, 0.5, 0.1549], ["C", 0.6667, 0.8333, 0.1549], ["C", 0.5, 1.0, 0.1549], ["C", 0.6667, 0.3333, 0.1549], ["C", 0.8333, 0.6667, 0.1549], ["C", 0.8333, 0.1667, 0.1549], ["Si", 1.0, 0.5, 0.1908], ["Si", 0.1667, 0.8333, 0.1908], ["Si", 0.0, 0.0, 0.1908], ["Si", 0.1667, 0.3333, 0.1908], ["Si", 0.3333, 0.6667, 0.1908], ["Si", 0.3333, 0.1667, 0.1908], ["Si", 0.5, 0.5, 0.1908], ["Si", 0.6667, 0.8333, 0.1908], ["Si", 0.5, 1.0, 0.1908], ["Si", 0.6667, 0.3333, 0.1908], ["Si", 0.8333, 0.6667, 0.1908], ["Si", 0.8333, 0.1667, 0.1908], ["C", 0.1667, 0.6667, 0.2027], ["C", 0.3333, 0.0, 0.2027], ["C", 0.1667, 0.1667, 0.2027], ["C", 0.3333, 0.5, 0.2027], ["C", 0.5, 0.8333, 0.2027], ["C", 0.5, 0.3333, 0.2027], ["C", 0.6667, 0.6667, 0.2027], ["C", 0.8333, 0.0, 0.2027], ["C", 0.6667, 0.1667, 0.2027], ["C", 0.8333, 0.5, 0.2027], ["C", 0.0, 0.8333, 0.2027], ["C", 0.0, 0.3333, 0.2027], ["H", 0.1667, 0.6667, 0.223], ["H", 0.3333, 0.0, 0.223], ["H", 0.1667, 0.1667, 0.223], ["H", 0.3333, 0.5, 0.223], ["H", 0.5, 0.8333, 0.223], ["H", 0.5, 0.3333, 0.223], ["H", 0.6667, 0.6667, 0.223], ["H", 0.8333, 0.0, 0.223], ["H", 0.6667, 0.1667, 0.223], ["H", 0.8333, 0.5, 0.223], ["H", 0.0, 0.8333, 0.223], ["H", 0.0, 0.3333, 0.223], ["O", 0.4699, 0.9822, 0.5515], ["Sr", 0.3691, 0.9758, 0.8369], ["O", 0.659, 0.834, 0.5521], ["Sr", 0.8432, 0.2789, 0.6921], ["Sr", 0.3763, 0.6216, 0.7498], ["Sr", 0.498, 0.3345, 0.5778], ["N", 0.925, 0.6582, 0.773], ["Sr", 0.0398, 0.0224, 0.7023], ["N", 0.7882, 0.2853, 0.9097], ["O", 0.5078, 0.272, 0.7568], ["O", 0.162, 0.1958, 0.8002], ["O", 0.6489, 0.3531, 0.8147], ["Sr", 0.4028, 0.2368, 0.7975], ["O", 0.611, 0.1259, 0.7126], ["O", 0.3284, 0.1554, 0.5499], ["N", 0.2672, 0.1375, 0.8543], ["Sr", 0.7568, 0.7348, 0.7435], ["Sr", 0.483, 0.7163, 0.6343], ["O", 0.9654, 0.0109, 0.9018], ["N", 0.31, 0.0792, 0.6152], ["O", 0.4876, 0.5265, 0.6095], ["Sr", 0.3806, 0.0168, 0.7445], ["N", 0.0221, 0.0294, 0.9639], ["O", 0.2892, 0.9674, 0.7916], ["O", 0.7976, 0.1723, 0.7864], ["Sr", 0.1681, 0.7, 0.7963], ["O", 0.4098, 0.3336, 0.9123], ["O", 0.2104, 0.5101, 0.7853], ["In", 0.8364, 0.4748, 0.8934], ["O", 0.251, 0.7455, 0.7318], ["O", 0.495, 0.5552, 0.8434], ["N", 0.974, 0.3954, 0.7351], ["O", 0.6718, 0.3391, 0.5506], ["Sr", 0.4041, 0.9925, 0.6803], ["In", 0.9286, 0.6585, 0.6868], ["Sr", 0.8792, 0.1235, 0.6304], ["O", 0.6726, 0.3088, 0.6093], ["O", 0.1625, 0.7924, 0.9688], ["Sr", 0.7897, 0.7656, 0.5819], ["N", 0.0826, 0.399, 0.7294], ["In", 0.0175, 0.6575, 0.7373], ["Sr", 0.3057, 0.5269, 0.5753], ["O", 0.2855, 0.7178, 0.8379], ["Sr", 0.7253, 0.0369, 0.744], ["N", 0.1455, 0.7584, 0.6677], ["Sr", 0.1715, 0.2255, 0.8877], ["Sr", 0.4906, 0.7608, 0.8645], ["O", 0.7932, 0.5645, 0.8636], ["Sr", 0.0417, 0.9357, 0.7834], ["Sr", 0.7818, 0.0812, 0.8827], ["Sr", 0.9227, 0.4394, 0.9483], ["Sr", 0.6719, 0.4897, 0.6369], ["O", 0.4554, 0.4795, 0.9705], ["Sr", 0.5086, 0.3688, 0.8664], ["Sr", 0.653, 0.5849, 0.9427], ["O", 0.8696, 0.6652, 0.5515], ["N", 0.0283, 0.2052, 0.6716], ["In", 0.2399, 0.6632, 0.6916], ["O", 0.0047, 0.9936, 0.5514], ["N", 0.605, 0.9583, 0.6109], ["N", 0.8399, 0.1783, 0.5547], ["N", 0.8898, 0.8839, 0.8274], ["In", 0.5083, 0.0898, 0.6149], ["O", 0.8574, 0.2135, 0.9692], ["O", 0.6214, 0.0167, 0.8445], ["O", 0.9122, 0.6547, 0.614], ["O", 0.8943, 0.6412, 0.9204], ["Sr", 0.797, 0.26, 0.8298], ["O", 0.1785, 0.3186, 0.5501], ["Sr", 0.9445, 0.8261, 0.873], ["Sr", 0.4925, 0.3282, 0.7127], ["O", 0.8259, 0.4508, 0.6676], ["Sr", 0.0736, 0.8843, 0.9377], ["In", 0.0709, 0.095, 0.8349], ["O", 0.5788, 0.8753, 0.9058], ["Sr", 0.4455, 0.7856, 0.9449], ["N", 0.4294, 0.4513, 0.6683], ["In", 0.5788, 0.6543, 0.6874], ["Sr", 0.1913, 0.9466, 0.5723], ["Sr", 0.0187, 0.5265, 0.6358], ["In", 0.0163, 0.1784, 0.5758], ["O", 0.5087, 0.0036, 0.9663], ["O", 0.938, 0.0081, 0.7458], ["O", 0.9675, 0.0016, 0.6047], ["Sr", 0.7326, 0.6088, 0.8215], ["O", 0.3511, 0.1631, 0.9677], ["Sr", 0.5319, 0.1902, 0.937], ["N", 0.0729, 0.3498, 0.6059], ["Sr", 0.8796, 0.4332, 0.5762], ["Sr", 0.2478, 0.2869, 0.9501], ["Sr", 0.8192, 0.0187, 0.941], ["In", 0.2155, 0.3959, 0.6818], ["Sr", 0.271, 0.2957, 0.6294], ["O", 0.4681, 0.7826, 0.6794], ["O", 0.684, 0.3742, 0.9672], ["Sr", 0.2492, 0.4642, 0.8278], ["O", 0.4972, 0.5131, 0.551], ["N", 0.1671, 0.4968, 0.979], ["Sr", 0.0538, 0.8833, 0.6354], ["N", 0.8119, 0.7743, 0.683], ["N", 0.659, 0.7982, 0.9639], ["O", 0.2905, 0.0838, 0.7082], ["O", 0.6041, 0.8161, 0.7656], ["In", 0.6518, 0.0072, 0.5715], ["Sr", 0.6912, 0.9275, 0.8064], ["Sr", 0.7473, 0.3688, 0.7708], ["O", 0.534, 0.5698, 0.7246], ["O", 0.0193, 0.2535, 0.8514], ["N", 0.1611, 0.5828, 0.5447], ["Sr", 0.0475, 0.2641, 0.7718]]}, "structure_after_r2scan": {"lattice_angstrom": [[9.228, 5.328, 0.0], [-9.228, 5.328, 0.0], [0.0, 0.0, 52.796]], "sites_fractional": [["Si", 0.0271, 0.515, 0.5186], ["Si", 0.1651, 0.833, 0.5102], ["Si", 0.999, 0.0006, 0.5204], ["Si", 0.168, 0.3293, 0.5198], ["Si", 0.3054, 0.6563, 0.5188], ["Si", 0.332, 0.1691, 0.5194], ["Si", 0.5001, 0.5048, 0.5206], ["Si", 0.6624, 0.8318, 0.5207], ["Si", 0.4934, 0.9959, 0.5203], ["Si", 0.668, 0.3338, 0.52], ["Si", 0.839, 0.6623, 0.5208], ["Si", 0.8342, 0.1697, 0.5217], ["C", 0.1661, 0.6734, 0.5015], ["C", 0.3331, 0.002, 0.507], ["C", 0.1648, 0.1639, 0.507], ["C", 0.3304, 0.5003, 0.5079], ["C", 0.4909, 0.827, 0.5091], ["C", 0.5005, 0.3363, 0.5079], ["C", 0.6708, 0.6683, 0.5088], ["C", 0.8313, 0.0003, 0.5085], ["C", 0.6638, 0.1636, 0.5085], ["C", 0.8413, 0.4992, 0.5084], ["C", 0.9977, 0.8338, 0.5073], ["C", 0.0029, 0.3343, 0.5083], ["Si", 0.1666, 0.6668, 0.468], ["Si", 0.3343, 0.001, 0.4706], ["Si", 0.1661, 0.1668, 0.4717], ["Si", 0.3333, 0.5003, 0.4719], ["Si", 0.4982, 0.8313, 0.4723], ["Si", 0.4999, 0.3344, 0.4721], ["Si", 0.6675, 0.6666, 0.4724], ["Si", 0.8331, 0.0006, 0.4724], ["Si", 0.6666, 0.1656, 0.4723], ["Si", 0.835, 0.4992, 0.4722], ["Si", 0.9985, 0.8333, 0.4707], ["Si", 0.9995, 0.3328, 0.4721], ["C", 0.1667, 0.5, 0.4595], ["C", 0.3333, 0.8333, 0.4595], ["C", 0.1667, 1.0, 0.4595], ["C", 0.3333, 0.3333, 0.4595], ["C", 0.5, 0.6667, 0.4595], ["C", 0.5, 0.1667, 0.4595], ["C", 0.6667, 0.5, 0.4595], ["C", 0.8333, 0.8333, 0.4595], ["C", 0.6667, 1.0, 0.4595], ["C", 0.8333, 0.3333, 0.4595], ["C", 0.0, 0.6667, 0.4595], ["C", 0.0, 0.1667, 0.4595], ["Si", 0.1667, 0.5, 0.4237], ["Si", 0.3333, 0.8333, 0.4237], ["Si", 0.1667, 1.0, 0.4237], ["Si", 0.3333, 0.3333, 0.4237], ["Si", 0.5, 0.6667, 0.4237], ["Si", 0.5, 0.1667, 0.4237], ["Si", 0.6667, 0.5, 0.4237], ["Si", 0.8333, 0.8333, 0.4237], ["Si", 0.6667, 1.0, 0.4237], ["Si", 0.8333, 0.3333, 0.4237], ["Si", 0.0, 0.6667, 0.4237], ["Si", 0.0, 0.1667, 0.4237], ["C", 0.1667, 0.6667, 0.4117], ["C", 0.3333, 0.0, 0.4117], ["C", 0.1667, 0.1667, 0.4117], ["C", 0.3333, 0.5, 0.4117], ["C", 0.5, 0.8333, 0.4117], ["C", 0.5, 0.3333, 0.4117], ["C", 0.6667, 0.6667, 0.4117], ["C", 0.8333, 0.0, 0.4117], ["C", 0.6667, 0.1667, 0.4117], ["C", 0.8333, 0.5, 0.4117], ["C", 0.0, 0.8333, 0.4117], ["C", 0.0, 0.3333, 0.4117], ["Si", 0.1667, 0.6667, 0.376], ["Si", 0.3333, 0.0, 0.376], ["Si", 0.1667, 0.1667, 0.376], ["Si", 0.3333, 0.5, 0.376], ["Si", 0.5, 0.8333, 0.376], ["Si", 0.5, 0.3333, 0.376], ["Si", 0.6667, 0.6667, 0.376], ["Si", 0.8333, 0.0, 0.376], ["Si", 0.6667, 0.1667, 0.376], ["Si", 0.8333, 0.5, 0.376], ["Si", 0.0, 0.8333, 0.376], ["Si", 0.0, 0.3333, 0.376], ["C", 1.0, 0.5, 0.3642], ["C", 0.1667, 0.8333, 0.3642], ["C", 0.0, 0.0, 0.3642], ["C", 0.1667, 0.3333, 0.3642], ["C", 0.3333, 0.6667, 0.3642], ["C", 0.3333, 0.1667, 0.3642], ["C", 0.5, 0.5, 0.3642], ["C", 0.6667, 0.8333, 0.3642], ["C", 0.5, 1.0, 0.3642], ["C", 0.6667, 0.3333, 0.3642], ["C", 0.8333, 0.6667, 0.3642], ["C", 0.8333, 0.1667, 0.3642], ["Si", 1.0, 0.5, 0.3283], ["Si", 0.1667, 0.8333, 0.3283], ["Si", 0.0, 0.0, 0.3283], ["Si", 0.1667, 0.3333, 0.3283], ["Si", 0.3333, 0.6667, 0.3283], ["Si", 0.3333, 0.1667, 0.3283], ["Si", 0.5, 0.5, 0.3283], ["Si", 0.6667, 0.8333, 0.3283], ["Si", 0.5, 1.0, 0.3283], ["Si", 0.6667, 0.3333, 0.3283], ["Si", 0.8333, 0.6667, 0.3283], ["Si", 0.8333, 0.1667, 0.3283], ["C", 0.1667, 0.6667, 0.3164], ["C", 0.3333, 0.0, 0.3164], ["C", 0.1667, 0.1667, 0.3164], ["C", 0.3333, 0.5, 0.3164], ["C", 0.5, 0.8333, 0.3164], ["C", 0.5, 0.3333, 0.3164], ["C", 0.6667, 0.6667, 0.3164], ["C", 0.8333, 0.0, 0.3164], ["C", 0.6667, 0.1667, 0.3164], ["C", 0.8333, 0.5, 0.3164], ["C", 0.0, 0.8333, 0.3164], ["C", 0.0, 0.3333, 0.3164], ["H", 0.1667, 0.6667, 0.2961], ["H", 0.3333, 0.0, 0.2961], ["H", 0.1667, 0.1667, 0.2961], ["H", 0.3333, 0.5, 0.2961], ["H", 0.5, 0.8333, 0.2961], ["H", 0.5, 0.3333, 0.2961], ["H", 0.6667, 0.6667, 0.2961], ["H", 0.8333, 0.0, 0.2961], ["H", 0.6667, 0.1667, 0.2961], ["H", 0.8333, 0.5, 0.2961], ["H", 0.0, 0.8333, 0.2961], ["H", 0.0, 0.3333, 0.2961], ["Si", 0.0267, 0.5009, 0.0025], ["Si", 0.1701, 0.829, 0.999], ["Si", 0.0014, 0.0096, 0.9953], ["Si", 0.1659, 0.3533, 0.0033], ["Si", 0.3136, 0.6458, 0.0026], ["Si", 0.3351, 0.1639, 0.9986], ["Si", 0.4912, 0.4917, 0.9999], ["Si", 0.6621, 0.8236, 0.9956], ["Si", 0.5005, 0.9997, 0.9976], ["Si", 0.667, 0.3379, 0.9981], ["Si", 0.8374, 0.6694, 0.0057], ["Si", 0.8342, 0.1725, 0.9992], ["C", 0.1679, 0.6721, 0.015], ["C", 0.3333, 0.9978, 0.011], ["C", 0.1691, 0.1752, 0.0096], ["C", 0.3388, 0.5004, 0.0152], ["C", 0.4939, 0.8258, 0.0091], ["C", 0.5008, 0.3316, 0.0116], ["C", 0.6649, 0.6608, 0.0111], ["C", 0.8294, 0.9987, 0.0094], ["C", 0.6653, 0.1689, 0.0105], ["C", 0.8437, 0.5013, 0.0095], ["C", 0.0043, 0.8392, 0.0101], ["C", 0.9938, 0.3276, 0.0151], ["Si", 0.1673, 0.6683, 0.0492], ["Si", 0.3337, 0.9995, 0.0469], ["Si", 0.1668, 0.169, 0.0466], ["Si", 0.3347, 0.4998, 0.0494], ["Si", 0.4984, 0.8318, 0.0464], ["Si", 0.4997, 0.332, 0.0472], ["Si", 0.6659, 0.6659, 0.0477], ["Si", 0.8322, 0.9997, 0.046], ["Si", 0.6653, 0.1664, 0.0467], ["Si", 0.8356, 0.4995, 0.0477], ["Si", 0.001, 0.8354, 0.0473], ["Si", 0.9986, 0.3315, 0.0493], ["C", 0.1667, 0.5, 0.0595], ["C", 0.3333, 0.8333, 0.0595], ["C", 0.1667, 1.0, 0.0595], ["C", 0.3333, 0.3333, 0.0595], ["C", 0.5, 0.6667, 0.0595], ["C", 0.5, 0.1667, 0.0595], ["C", 0.6667, 0.5, 0.0595], ["C", 0.8333, 0.8333, 0.0595], ["C", 0.6667, 1.0, 0.0595], ["C", 0.8333, 0.3333, 0.0595], ["C", 0.0, 0.6667, 0.0595], ["C", 0.0, 0.1667, 0.0595], ["Si", 0.1667, 0.5, 0.0954], ["Si", 0.3333, 0.8333, 0.0954], ["Si", 0.1667, 1.0, 0.0954], ["Si", 0.3333, 0.3333, 0.0954], ["Si", 0.5, 0.6667, 0.0954], ["Si", 0.5, 0.1667, 0.0954], ["Si", 0.6667, 0.5, 0.0954], ["Si", 0.8333, 0.8333, 0.0954], ["Si", 0.6667, 1.0, 0.0954], ["Si", 0.8333, 0.3333, 0.0954], ["Si", 0.0, 0.6667, 0.0954], ["Si", 0.0, 0.1667, 0.0954], ["C", 0.1667, 0.6667, 0.1073], ["C", 0.3333, 0.0, 0.1073], ["C", 0.1667, 0.1667, 0.1073], ["C", 0.3333, 0.5, 0.1073], ["C", 0.5, 0.8333, 0.1073], ["C", 0.5, 0.3333, 0.1073], ["C", 0.6667, 0.6667, 0.1073], ["C", 0.8333, 0.0, 0.1073], ["C", 0.6667, 0.1667, 0.1073], ["C", 0.8333, 0.5, 0.1073], ["C", 0.0, 0.8333, 0.1073], ["C", 0.0, 0.3333, 0.1073], ["Si", 0.1667, 0.6667, 0.1431], ["Si", 0.3333, 0.0, 0.1431], ["Si", 0.1667, 0.1667, 0.1431], ["Si", 0.3333, 0.5, 0.1431], ["Si", 0.5, 0.8333, 0.1431], ["Si", 0.5, 0.3333, 0.1431], ["Si", 0.6667, 0.6667, 0.1431], ["Si", 0.8333, 0.0, 0.1431], ["Si", 0.6667, 0.1667, 0.1431], ["Si", 0.8333, 0.5, 0.1431], ["Si", 0.0, 0.8333, 0.1431], ["Si", 0.0, 0.3333, 0.1431], ["C", 1.0, 0.5, 0.1549], ["C", 0.1667, 0.8333, 0.1549], ["C", 0.0, 0.0, 0.1549], ["C", 0.1667, 0.3333, 0.1549], ["C", 0.3333, 0.6667, 0.1549], ["C", 0.3333, 0.1667, 0.1549], ["C", 0.5, 0.5, 0.1549], ["C", 0.6667, 0.8333, 0.1549], ["C", 0.5, 1.0, 0.1549], ["C", 0.6667, 0.3333, 0.1549], ["C", 0.8333, 0.6667, 0.1549], ["C", 0.8333, 0.1667, 0.1549], ["Si", 1.0, 0.5, 0.1908], ["Si", 0.1667, 0.8333, 0.1908], ["Si", 0.0, 0.0, 0.1908], ["Si", 0.1667, 0.3333, 0.1908], ["Si", 0.3333, 0.6667, 0.1908], ["Si", 0.3333, 0.1667, 0.1908], ["Si", 0.5, 0.5, 0.1908], ["Si", 0.6667, 0.8333, 0.1908], ["Si", 0.5, 1.0, 0.1908], ["Si", 0.6667, 0.3333, 0.1908], ["Si", 0.8333, 0.6667, 0.1908], ["Si", 0.8333, 0.1667, 0.1908], ["C", 0.1667, 0.6667, 0.2027], ["C", 0.3333, 0.0, 0.2027], ["C", 0.1667, 0.1667, 0.2027], ["C", 0.3333, 0.5, 0.2027], ["C", 0.5, 0.8333, 0.2027], ["C", 0.5, 0.3333, 0.2027], ["C", 0.6667, 0.6667, 0.2027], ["C", 0.8333, 0.0, 0.2027], ["C", 0.6667, 0.1667, 0.2027], ["C", 0.8333, 0.5, 0.2027], ["C", 0.0, 0.8333, 0.2027], ["C", 0.0, 0.3333, 0.2027], ["H", 0.1667, 0.6667, 0.223], ["H", 0.3333, 0.0, 0.223], ["H", 0.1667, 0.1667, 0.223], ["H", 0.3333, 0.5, 0.223], ["H", 0.5, 0.8333, 0.223], ["H", 0.5, 0.3333, 0.223], ["H", 0.6667, 0.6667, 0.223], ["H", 0.8333, 0.0, 0.223], ["H", 0.6667, 0.1667, 0.223], ["H", 0.8333, 0.5, 0.223], ["H", 0.0, 0.8333, 0.223], ["H", 0.0, 0.3333, 0.223], ["O", 0.4665, 0.9814, 0.5513], ["Sr", 0.3102, 0.9308, 0.8393], ["O", 0.656, 0.8359, 0.5519], ["Sr", 0.7836, 0.252, 0.6928], ["Sr", 0.3162, 0.5876, 0.749], ["Sr", 0.4962, 0.3327, 0.5767], ["N", 0.8812, 0.6283, 0.7716], ["Sr", 0.9855, 0.9889, 0.7042], ["N", 0.7421, 0.2732, 0.9084], ["O", 0.4569, 0.2386, 0.7595], ["O", 0.1141, 0.1598, 0.8003], ["O", 0.6111, 0.3292, 0.8165], ["Sr", 0.3557, 0.2006, 0.8008], ["O", 0.5515, 0.0946, 0.7135], ["O", 0.3263, 0.1545, 0.5498], ["N", 0.2049, 0.0908, 0.8563], ["Sr", 0.6942, 0.6981, 0.7503], ["Sr", 0.516, 0.7298, 0.636], ["O", 0.9064, 0.9913, 0.9014], ["N", 0.2987, 0.0614, 0.6157], ["O", 0.4736, 0.5156, 0.6111], ["Sr", 0.3255, 0.9821, 0.7468], ["N", 0.0147, 0.0229, 0.9638], ["O", 0.2383, 0.9311, 0.7929], ["O", 0.7448, 0.1382, 0.787], ["Sr", 0.1164, 0.663, 0.7961], ["O", 0.3485, 0.298, 0.9117], ["O", 0.1521, 0.47, 0.7841], ["In", 0.8376, 0.4755, 0.8905], ["O", 0.1927, 0.7154, 0.7308], ["O", 0.4303, 0.5048, 0.8446], ["N", 0.9219, 0.3666, 0.7354], ["O", 0.6712, 0.3389, 0.5504], ["Sr", 0.348, 0.9603, 0.6824], ["In", 0.871, 0.6365, 0.6837], ["Sr", 0.865, 0.1183, 0.6299], ["O", 0.6633, 0.298, 0.6084], ["O", 0.1688, 0.7945, 0.9689], ["Sr", 0.7941, 0.773, 0.5799], ["N", 0.0415, 0.3918, 0.7323], ["In", 0.9594, 0.632, 0.735], ["Sr", 0.3065, 0.531, 0.5755], ["O", 0.2392, 0.6792, 0.8363], ["Sr", 0.6661, 0.0043, 0.745], ["N", 0.0969, 0.7367, 0.6692], ["Sr", 0.1139, 0.2036, 0.8875], ["Sr", 0.4283, 0.7108, 0.8663], ["O", 0.7113, 0.5466, 0.8713], ["Sr", 0.9921, 0.8986, 0.7849], ["Sr", 0.7142, 0.0469, 0.8854], ["Sr", 0.9034, 0.4293, 0.9463], ["Sr", 0.6653, 0.4874, 0.6344], ["O", 0.4534, 0.475, 0.97], ["Sr", 0.4594, 0.3287, 0.8709], ["Sr", 0.6489, 0.588, 0.9415], ["O", 0.8708, 0.6643, 0.5509], ["N", 0.9542, 0.1636, 0.6759], ["In", 0.1845, 0.6279, 0.6914], ["O", 0.0038, 0.9917, 0.5514], ["N", 0.6011, 0.9546, 0.6101], ["N", 0.8396, 0.1799, 0.5546], ["N", 0.8355, 0.8487, 0.8264], ["In", 0.5005, 0.0818, 0.6153], ["O", 0.8592, 0.2162, 0.9694], ["O", 0.5643, 0.9814, 0.8458], ["O", 0.9066, 0.642, 0.6116], ["O", 0.8882, 0.6392, 0.921], ["Sr", 0.7501, 0.2238, 0.8315], ["O", 0.178, 0.3206, 0.5505], ["Sr", 0.8949, 0.8018, 0.8763], ["Sr", 0.434, 0.2909, 0.7154], ["O", 0.7977, 0.4299, 0.6659], ["Sr", 0.0751, 0.8818, 0.9382], ["In", 0.0171, 0.0581, 0.8353], ["O", 0.5178, 0.8392, 0.9059], ["Sr", 0.4203, 0.7719, 0.9471], ["N", 0.3586, 0.3895, 0.6723], ["In", 0.5115, 0.6002, 0.6877], ["Sr", 0.1949, 0.9392, 0.5705], ["Sr", 0.0007, 0.5114, 0.6357], ["In", 0.013, 0.1789, 0.5757], ["O", 0.5088, 0.0026, 0.9668], ["O", 0.8742, 0.9664, 0.7464], ["O", 0.9617, 0.0, 0.6047], ["Sr", 0.6712, 0.5735, 0.8276], ["O", 0.3403, 0.1575, 0.968], ["Sr", 0.5171, 0.182, 0.9381], ["N", 0.0688, 0.3446, 0.6067], ["Sr", 0.8808, 0.4403, 0.5752], ["Sr", 0.2337, 0.2835, 0.951], ["Sr", 0.8075, 0.0126, 0.9431], ["In", 0.1503, 0.3505, 0.6822], ["Sr", 0.2645, 0.2891, 0.6282], ["O", 0.4119, 0.7402, 0.6792], ["O", 0.6782, 0.3705, 0.9673], ["Sr", 0.1929, 0.4241, 0.827], ["O", 0.4978, 0.5155, 0.5512], ["N", 0.1672, 0.4986, 0.9797], ["Sr", 0.0412, 0.8705, 0.6332], ["N", 0.7242, 0.7112, 0.6692], ["N", 0.6479, 0.7908, 0.9643], ["O", 0.2312, 0.0497, 0.7111], ["O", 0.5372, 0.7839, 0.7671], ["In", 0.6498, 0.0105, 0.571], ["Sr", 0.6321, 0.8931, 0.8082], ["Sr", 0.6987, 0.3397, 0.7731], ["O", 0.4907, 0.5429, 0.726], ["O", 0.9696, 0.2209, 0.8497], ["N", 0.1617, 0.5894, 0.5448], ["Sr", 0.9922, 0.2208, 0.7716]]}, "definitions": "The barrier for holes is the channel's valence edge less the insulator's, and that for electrons is the insulator's conduction edge less the channel's. By our own rule, the glass's valence edge passes over one filled level for every 20 anions, which in oxides usually puts it 0.2 to 0.7 eV under the highest, and with nitrogen can put it further. Its conduction edge passes over up to as many empty levels that are spread over fewer than ten atoms.", "notes_on_the_results": {"why_null": "Most of this design's stacks have no gap, so charge can cross their interfaces and pin the line-up. The mean barriers are left null, as are those of each stack with no gap."}, "run_times": ["r²SCAN and HSE06 on the channel's crystal (8 atoms): 8 s on 16 vCPUs (Intel Xeon).", "melt, quench and vibrations of the glass with PET-MAD, 6 runs (106 atoms): 1,932 to 2,002 s each on 4 vCPUs (AMD EPYC).", "r²SCAN relaxation of the glass in the DFT code, 4 runs (106 atoms): 454 to 1,324 s each on 16 vCPUs (Intel Xeon).", "levels of the glass in the DFT code, once with HSE06 and twice with dielectric-dependent PBE0, 4 runs (106 atoms): 477 to 804 s each on 16 vCPUs (Intel Xeon).", "r²SCAN relaxation of the glass in the DFT code, with no result, 2 runs: 532 to 666 s each on 16 vCPUs (Intel Xeon).", "melt and quench of the insulator on the channel with PET-MAD, 10 runs (278 atoms): 475 to 4,343 s each on 16 vCPUs (AMD EPYC, Intel Xeon).", "r²SCAN relaxation of the stack in the DFT code, 10 runs (374 atoms): 410 to 1,245 s each on 16 vCPUs (Intel Xeon)."]}